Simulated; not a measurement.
{"material": "amorphous Fe₅₆B₂₄Si₂₀", "nominal_atomic_percent": {"B": 24.0, "Fe": 56.0, "Si": 20.0}, "how_its_cells_were_made": "The learned potential PET-OMat-S 1.0 cooled 4 melts of about 100 atoms (starting temperature 2300 to 2400 K) at 63 to 67 K/ps, with its pressure corrected to DFT's, to 45% of their starting temperature, and then to 300 K in a few ps. VASP, in r²SCAN at one k-point, with collinear spin from a ferromagnetic start, then relaxed each glass's atoms and volume at 0 K. So fast a quench leaves more disorder than a real glass has, and the composition may really crystallise or unmix.", "cell": "Number 4 of 4. One cell's values scatter about the glass's.", "atoms_in_the_cell": {"B": 24, "Fe": 56, "Si": 20}, "structure": {"method": "A learned potential's quench, relaxed in r²SCAN by VASP.", "cubic_cell_side_angstrom": 10.066, "positions_angstrom": {"B": [[5.96, 9.9, 0.54], [3.3, 7.85, 7.81], [4.21, 2.38, 3.29], [8.11, 8.3, 5.79], [1.12, 0.86, 4.03], [3.99, 2.29, 6.4], [6.53, 5.11, 1.6], [0.78, 9.32, 8.71], [7.09, 9.1, 1.57], [2.27, 1.41, 1.14], [3.02, 3.75, 6.26], [8.37, 3.66, 4.78], [6.51, 3.43, 8.37], [2.7, 7.8, 6.08], [1.77, 6.76, 0.73], [3.22, 0.71, 6.19], [9.68, 8.39, 9.56], [0.66, 1.46, 5.67], [1.11, 5.3, 9.92], [9.63, 7.53, 5.13], [2.61, 9.12, 9.0], [1.03, 8.27, 5.71], [6.36, 7.97, 5.27], [0.19, 3.36, 2.04]], "Fe": [[9.49, 5.26, 8.38], [5.73, 0.84, 2.41], [4.13, 2.34, 1.17], [3.01, 0.62, 2.8], [1.97, 2.18, 7.17], [7.73, 0.99, 1.05], [1.99, 9.42, 7.13], [8.52, 1.76, 5.61], [7.42, 7.02, 1.56], [0.99, 5.26, 2.12], [1.62, 6.95, 4.23], [8.99, 3.01, 0.47], [4.01, 7.21, 4.47], [0.71, 9.12, 3.23], [5.17, 8.37, 1.84], [1.84, 1.01, 9.33], [5.81, 1.67, 9.56], [2.54, 2.16, 4.82], [1.72, 4.54, 4.93], [1.91, 4.55, 8.04], [6.77, 7.96, 7.28], [4.02, 0.83, 8.06], [8.39, 2.67, 2.97], [8.21, 6.14, 6.13], [4.6, 8.94, 6.38], [6.05, 1.77, 6.84], [9.56, 8.14, 7.39], [2.29, 3.13, 2.61], [3.03, 5.03, 0.65], [3.16, 5.87, 6.45], [4.81, 4.27, 2.37], [6.9, 10.03, 5.06], [9.73, 6.57, 0.45], [3.86, 10.01, 0.48], [5.33, 4.24, 9.87], [7.64, 9.31, 9.44], [2.61, 9.44, 4.74], [9.8, 3.72, 6.38], [10.03, 0.84, 7.5], [4.71, 4.01, 7.42], [4.57, 3.9, 4.76], [3.5, 7.63, 10.01], [8.04, 2.11, 8.39], [5.7, 5.93, 5.75], [6.99, 4.75, 3.68], [8.04, 8.22, 3.75], [9.49, 5.33, 4.29], [1.38, 8.99, 0.72], [0.41, 1.27, 1.95], [9.09, 8.93, 1.43], [7.19, 3.94, 6.42], [1.39, 7.11, 8.68], [9.67, 9.73, 5.37], [4.71, 1.14, 4.83], [1.47, 3.24, 0.34], [7.6, 4.9, 9.9]], "Si": [[2.85, 8.19, 2.41], [6.09, 6.85, 3.47], [8.68, 4.9, 1.96], [4.93, 9.2, 3.9], [9.61, 0.64, 9.86], [3.04, 5.42, 3.17], [3.91, 5.87, 8.67], [6.55, 2.47, 4.42], [0.19, 2.92, 8.56], [5.23, 8.9, 8.79], [3.44, 2.98, 9.1], [9.81, 7.09, 2.7], [5.0, 6.3, 0.99], [0.62, 6.04, 6.42], [7.98, 7.07, 9.05], [6.45, 5.59, 7.97], [0.28, 2.9, 4.12], [7.86, 0.01, 7.18], [6.65, 3.03, 1.43], [8.6, 0.41, 3.27]]}}, "density": {"method": "The volume that VASP's r²SCAN gave after the learned potential's quench.", "known_error": "Against 31 measured amorphous metals it was 3% high on average, and its root-mean-square error in a change was 9%.", "g_per_cm3": 6.43}}